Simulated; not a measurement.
{"formula": "GdPd2Si", "space_group": "Pnma", "property": "surface energy and work function", "of": {"face": "(0 1 0)", "termination": "Pd, with GdSi at 1.37 Å beneath it as cut"}, "method": {"name": "r²SCAN on a slab", "program": "dft", "known_error": "In our r²SCAN tests on four faces of Fe and Ni, work functions were 0.25 to 1.0 eV too low, and Fe's mean surface energy matched measurement; other magnets' are untested."}, "notes": ["The slab was started in the crystal's magnetic order, and no other was tried at the face.", "The surface stress is rough: in our test on one face of a metal, it went from 0.8 to 1.9 N/m with the mesh and the thickness.", "The moments are sizes, for each element's outermost atoms, however deep those lie. Each is within a sphere whose radius is about 0.4 of its atom's shortest bond, so a change in that bond at the face changes the value by that alone.", "The cut breaks 19.4 Gd–Pd (2.97 to 3.03 Å), 14.5 Pd–Pd (2.89 to 3.08 Å) and 9.7 Pd–Si (2.50 Å) bonds per nm², for the two new faces together.", "The slab is bare and stoichiometric. A learned potential (PET-OMat, with Tb for Gd) chose its cut and starting positions, from which r²SCAN relaxed it. A reconstruction may have been missed, and no other thickness was tried.", "The remaining notes are on the crystal's structure and ground state.", "r²SCAN can choose the wrong magnetic order in a metal."], "caution": "The crystal's structure or ground state is in some doubt; see the notes after the results.", "values": {"surface_energy_J_per_m2": 1.54, "work_function_eV": 3.89, "tensile_surface_stress_averaged_over_directions_N_per_m": 0.4, "outer_atoms_move_out_from_slab_middle_A": {"Pd": -0.15}, "moment_within_spheres_of_topmost_atoms_μB": {"Gd": 7.07}, "their_moment_within_spheres_in_the_crystal_μB": {"Gd": 7.08}}, "structure": {"cell": {"a": 7.427, "b": 6.907, "c": 5.554}, "sites": [["Gd", "4c", 0.0312, 0.25, 0.1439], ["Pd", "8d", 0.1752, 0.0519, 0.5939], ["Si", "4c", 0.3766, 0.25, 0.8539]], "relaxed_in": "r²SCAN", "starting_structure": "a calculated one from the Open Quantum Materials Database", "slab": {"atoms": 32, "thickness_A": 13.8, "surface_cell": {"a": 5.55, "b": 7.43, "gamma": 90.0}}}, "ground_state": {"method": "r²SCAN", "program": "dft", "energy_above_hull_meV_per_atom": 0, "magnetic_order": "ferromagnetic", "kind_of_order_is_decided_in_this_method": false}, "notes_on_the_results": {"notes": ["The remaining notes are on the crystal's structure and ground state.", "The magnetic order is undecided, since the lowest states are too close to rank with confidence."]}, "run_times": {"this_property": ["The learned potential PET-OMat, first guess at the structure, which DFT may not use (16 atoms): 7 s on 4 vCPUs (Intel Xeon).", "The learned potential PET-OMat, screening and relaxations of candidate slabs, 3 runs (at most 96 atoms): from 61 s (1 face) to 3.2 min (13 faces) on 16 vCPUs (AMD EPYC), summing to 5.3 min.", "r²SCAN relaxation in a fixed cell, 3 runs (spin-polarised, cell with vacuum): from 54 s (32 atoms, 42 k-points, 4 steps) to 3.1 min (48 atoms, 24 k-points, 5 steps) on 16 vCPUs, summing to 5.7 min.", "r²SCAN single point, 6 runs (spin-polarised): from 57 s (32 atoms, 80 k-points, cell with vacuum) to 12 min (48 atoms, 48 k-points, cell with vacuum) on 16 vCPUs, summing to 23 min.", "Together these used 9.1 vCPU-hours.", "These runs were for 3 cuts of its faces together."]}}